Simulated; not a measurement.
{"material": "amorphous Ti₀.₆Al₀.₄O₁.₈ on monolayer MoS₂", "family": "amorphous insulators on monolayer channels", "design": {"channel": "MoS2", "host": "Ti", "guest": "Al", "share": 0.4, "nitrogen": 0}, "what": "one periodic stack of amorphous Ti₀.₆Al₀.₄O₁.₈ and monolayer MoS₂, with two interfaces", "formula": "Al18Mo12Ti27H8O85S24", "method": "A stack is periodic, with one perfect trigonal prismatic sheet of 12 formula units between the two faces of a film of the insulator. The film was melted and quenched alone by the learned potential PET-MAD, with every mass set to 25 u, and four hydrogens on each face, which extra anions balance (two H₂O in an oxide). Restraints kept it within 21 Å, the anions apart, and each hydrogen on an anion near its face. That potential, with D3's dispersion, laid the sheet on the film and set the stack's height. Then r²SCAN+rVV10 relaxed its atoms for up to about eight steps at Γ, and r²SCAN at one other k-point lined up the sheet and the film's middle by the potentials at their atoms. The insulator's edges are medians over 6 cells of the glass alone, which PET-MAD quenched and r²SCAN relaxed. They are from PBE0 with 1/ε∞ of exact exchange, in one snapshot of PET-MAD's zero-point and 300 K vibrations. The sheet is cut from the 2H crystal, as r²SCAN+rVV10 relaxes that. Its edges are the free sheet's in HSE06, each moved as spin–orbit coupling moves r²SCAN's. The code is our DFT code, but for the crystal, the spin–orbit shifts and the glass's ε∞, which are VASP's.", "check_against_measurements": {"summary": "This method failed its check, against 20 barriers for holes by photoemission on MoS₂ and WS₂ of one or more layers. A change of insulator was 1.31 eV off (root mean square), where 0.5 was allowed and predicting no change gives 1.28. The values were 1.0 eV off, and the worst, one each of TiO₂ and ZnO, 2.5 eV. Three changes of channel on silica were 0.95 eV off, against 0.57. Six conduction edges by internal photoemission were from 0.4 eV too low to 1.4 eV too high. These figures are from before hydrogen was tethered to the anions in the melt. The channel's gap, which the barrier for electrons subtracts, is unchecked, as are the density, the permittivity and the bonds.", "properties": {}}, "caveats": ["The barriers rest on the dipoles of the film's faces, which the potential and the assumed amount of hydrogen set, and the standard errors leave that out. The potential feels no long-range field, and nothing keeps a film unpolarised. So a stack's barriers are for the film's middle, between faces whose own can differ by 2 eV. An insulator that is grown on a sheet may meet it quite differently, and its screening of the sheet's gap isn't included.", "A stack has a gap if r²SCAN gives it over 0.3 eV at its one k-point. The others are averaged in, and the mean is unsound if they are the majority.", "By our own rule, a cell is partly crystallised if its cations' strongest Bragg peak is over half a perfect crystal's. Glassy ones have 0.15 to 0.4 of it, and some lie between.", "The hybrid's gaps of these glasses can miss those of real films by about 2 eV either way. Silica's is 9.9 eV against a measured 8.9 (Afanas'ev and Stesmans, 2000).", "The quick quench leaves defects in some films, such as molecules of water, or silicon with under four anions."], "against_photoemission": "This very pair wasn't compared. In the check's TiO₂ on monolayer MoS₂, the barrier for holes is within 0.1 eV of one group's measured value. In the check's TiO₂ on multilayer MoS₂, the barrier for holes is 2.49 eV above one group's measured value. Those two groups' measurements conflict by about 2.5 eV, once the calculated change with thickness is allowed for. This design may miss by another amount.", "this_stack": {"electron_barrier_ev": 0.813, "hole_barrier_ev": 2.445, "r2scan_gap_at_one_k_point_ev": 1.87}, "mean_of_all_stacks": {"electron_barrier_ev": 0.74, "hole_barrier_ev": 2.517, "percent_with_a_gap": 100.0}, "partly_crystallised": false, "strongest_bragg_peak_of_the_cations": 0.214, "closest_pair_across_without_hydrogen": {"atoms": "S–O", "angstrom": 2.92}, "hydrogens_on_no_anion": 0, "quench_ps": 14.1, "structure_from_learned_potential": {"lattice_angstrom": [[11.0, 0.0, 0.0], [-5.5, 9.526, 0.0], [0.0, 0.0, 26.222]], "sites_fractional": [["Mo", 0.1477, 0.6608, 0.0642], ["S", 0.8179, 0.3307, 0.0061], ["S", 0.8181, 0.3305, 0.1246], ["Mo", 0.3175, 0.9977, 0.0646], ["S", 0.9824, 0.6626, 0.0054], ["S", 0.984, 0.6638, 0.1244], ["Mo", 0.1506, 0.1644, 0.0656], ["S", 0.817, 0.8294, 0.0054], ["S", 0.8175, 0.8314, 0.124], ["Mo", 0.3169, 0.4975, 0.0657], ["S", 0.9855, 0.1647, 0.0058], ["S", 0.9832, 0.1635, 0.1244], ["Mo", 0.4855, 0.8301, 0.0643], ["S", 0.1507, 0.4957, 0.0056], ["S", 0.1495, 0.4975, 0.1246], ["Mo", 0.4847, 0.3308, 0.0657], ["S", 0.151, 0.9982, 0.0058], ["S", 0.1509, 0.9969, 0.1244], ["Mo", 0.6512, 0.6641, 0.0653], ["S", 0.3176, 0.3313, 0.0069], ["S", 0.3176, 0.3313, 0.1251], ["Mo", 0.8182, 0.9969, 0.0644], ["S", 0.4842, 0.6623, 0.0058], ["S", 0.4848, 0.6652, 0.1246], ["Mo", 0.6519, 0.1632, 0.0651], ["S", 0.317, 0.83, 0.0054], ["S", 0.3143, 0.8278, 0.1216], ["Mo", 0.818, 0.4973, 0.0654], ["S", 0.4853, 0.1645, 0.0062], ["S", 0.4847, 0.1629, 0.1244], ["Mo", 0.9834, 0.8295, 0.0649], ["S", 0.6514, 0.4974, 0.0068], ["S", 0.652, 0.4983, 0.1248], ["Mo", 0.9845, 0.3305, 0.0652], ["S", 0.6517, 0.9974, 0.005], ["S", 0.6528, 0.9968, 0.1236], ["O", 0.4473, 0.3329, 0.8004], ["O", 0.0927, 0.546, 0.3622], ["O", 0.1575, 0.2487, 0.5371], ["Ti", 0.4638, 0.8212, 0.2672], ["O", 0.2992, 0.9005, 0.7826], ["Ti", 0.6998, 0.0833, 0.6204], ["O", 0.9622, 0.6316, 0.537], ["O", 0.8728, 0.6066, 0.3671], ["Ti", 0.0124, 0.3921, 0.4092], ["Ti", 0.0693, 0.8685, 0.5674], ["Ti", 0.5804, 0.2955, 0.7632], ["O", 0.0701, 0.8234, 0.4306], ["O", 0.6873, 0.1037, 0.2972], ["O", 0.1319, 0.7066, 0.7059], ["Al", 0.9102, 0.7825, 0.4637], ["Ti", 0.5078, 0.7692, 0.667], ["O", 0.6929, 0.9185, 0.6547], ["O", 0.567, 0.9001, 0.8264], ["Al", 0.6253, 0.7974, 0.8005], ["O", 0.9298, 0.2679, 0.3578], ["O", 0.4467, 0.2377, 0.5775], ["O", 0.7852, 0.9832, 0.3531], ["O", 0.7807, 0.336, 0.2668], ["Ti", 0.1241, 0.6265, 0.5126], ["Ti", 0.8921, 0.2346, 0.2886], ["Ti", 0.6938, 0.508, 0.3873], ["Ti", 0.6129, 0.2348, 0.3073], ["O", 0.472, 0.5887, 0.681], ["Ti", 0.1162, 0.322, 0.6927], ["O", 0.5232, 0.7099, 0.477], ["O", 0.8512, 0.3065, 0.4565], ["O", 0.3691, 0.7965, 0.6369], ["O", 0.2154, 0.8298, 0.5531], ["Al", 0.9105, 0.9536, 0.3825], ["Ti", 0.8677, 0.8006, 0.7767], ["O", 0.2287, 0.1058, 0.7508], ["O", 0.5402, 0.4062, 0.7133], ["O", 0.8889, 0.8166, 0.2399], ["Ti", 0.1116, 0.582, 0.2894], ["O", 0.4716, 0.9427, 0.2172], ["Ti", 0.4399, 0.8441, 0.4559], ["O", 0.3044, 0.0697, 0.3628], ["Al", 0.5151, 0.5458, 0.6202], ["Al", 0.7131, 0.4967, 0.6886], ["O", 0.8792, 0.5216, 0.6534], ["O", 0.8032, 0.834, 0.4298], ["Al", 0.4787, 0.9797, 0.8057], ["O", 0.1273, 0.3925, 0.6264], ["O", 0.5242, 0.8166, 0.3934], ["O", 0.468, 0.8342, 0.7247], ["O", 0.7836, 0.1529, 0.6868], ["O", 0.2869, 0.9827, 0.6759], ["O", 0.9287, 0.1117, 0.4732], ["O", 0.7714, 0.9016, 0.7533], ["O", 0.2916, 0.6696, 0.2619], ["O", 0.1437, 0.7896, 0.334], ["Al", 0.0503, 0.6782, 0.3892], ["Al", 0.6096, 0.2474, 0.5729], ["O", 0.0739, 0.0653, 0.4093], ["O", 0.0287, 0.8706, 0.8099], ["O", 0.7402, 0.3691, 0.7238], ["O", 0.2639, 0.2492, 0.6574], ["Ti", 0.2227, 0.0182, 0.4222], ["O", 0.7465, 0.7493, 0.8263], ["O", 0.0032, 0.3831, 0.7103], ["O", 0.4986, 0.6257, 0.7827], ["Al", 0.2038, 0.9868, 0.7997], ["O", 0.4737, 0.8708, 0.5287], ["O", 0.5939, 0.5928, 0.3853], ["O", 0.2655, 0.1019, 0.8549], ["O", 0.6151, 0.3841, 0.3327], ["O", 0.7888, 0.6022, 0.4617], ["Al", 0.2976, 0.9585, 0.3135], ["Ti", 0.824, 0.9057, 0.2767], ["O", 0.4354, 0.909, 0.3223], ["Ti", 0.8119, 0.4581, 0.485], ["O", 0.4412, 0.1215, 0.2731], ["O", 0.5505, 0.7077, 0.594], ["O", 0.6062, 0.1597, 0.3741], ["O", 0.9141, 0.0956, 0.2601], ["Ti", 0.9833, 0.72, 0.6852], ["O", 0.5332, 0.1191, 0.7614], ["Ti", 0.6286, 0.9996, 0.3606], ["O", 0.8222, 0.645, 0.7289], ["Al", 0.383, 0.8949, 0.5809], ["O", 0.9433, 0.7512, 0.6164], ["O", 0.6493, 0.0337, 0.4432], ["O", 0.6332, 0.186, 0.5119], ["O", 0.274, 0.1602, 0.4677], ["O", 0.2623, 0.7184, 0.4567], ["O", 0.0099, 0.1215, 0.6948], ["O", 0.7906, 0.0938, 0.5623], ["O", 0.6508, 0.3358, 0.8332], ["O", 0.9357, 0.8751, 0.3286], ["O", 0.4616, 0.3209, 0.9148], ["O", 0.743, 0.2754, 0.6196], ["Al", 0.4686, 0.7072, 0.5387], ["O", 0.0384, 0.4416, 0.5311], ["Ti", 0.2884, 0.2327, 0.5884], ["Ti", 0.18, 0.4205, 0.5634], ["O", 0.6705, 0.5383, 0.6267], ["O", 0.1764, 0.9295, 0.2605], ["Ti", 0.1714, 0.0681, 0.6881], ["O", 0.2455, 0.3945, 0.7433], ["O", 0.005, 0.5565, 0.4483], ["O", 0.4797, 0.0825, 0.8615], ["O", 0.0081, 0.8877, 0.7056], ["O", 0.977, 0.8903, 0.5165], ["O", 0.2832, 0.6129, 0.5451], ["O", 0.9867, 0.6244, 0.2635], ["Ti", 0.1235, 0.1985, 0.4659], ["O", 0.7264, 0.4282, 0.5487], ["O", 0.1534, 0.0339, 0.5997], ["Ti", 0.4296, 0.4641, 0.7525], ["Al", 0.4569, 0.2438, 0.8578], ["Al", 0.845, 0.3409, 0.6794], ["O", 0.526, 0.0569, 0.6007], ["O", 0.6434, 0.3587, 0.4395], ["Ti", 0.3084, 0.8532, 0.7084], ["Ti", 0.5701, 0.1618, 0.4456], ["O", 0.3955, 0.9991, 0.4469], ["O", 0.626, 0.8164, 0.2713], ["Al", 0.0042, 0.7896, 0.2849], ["Al", 0.8338, 0.5681, 0.5922], ["Al", 0.6154, 0.7334, 0.4205], ["O", 0.0426, 0.402, 0.2682], ["Ti", 0.7906, 0.1354, 0.4939], ["O", 0.1461, 0.3584, 0.4355], ["O", 0.3706, 0.436, 0.5813], ["Al", 0.825, 0.0219, 0.7029], ["H", 0.3972, 0.9009, 0.1919], ["H", 0.4601, 0.0711, 0.2454], ["H", 0.1878, 0.9985, 0.2357], ["H", 0.8333, 0.4386, 0.2627], ["H", 0.2018, 0.1356, 0.8625], ["H", 0.7087, 0.2975, 0.8437], ["H", 0.4567, 0.0338, 0.8936], ["H", 0.5357, 0.4155, 0.9199]]}, "structure_after_r2scan": {"lattice_angstrom": [[11.0, 0.0, 0.0], [-5.5, 9.526, 0.0], [0.0, 0.0, 26.222]], "sites_fractional": [["Mo", 0.1254, 0.6683, 0.0648], ["S", 0.7939, 0.337, 0.0059], ["S", 0.7943, 0.3362, 0.1251], ["Mo", 0.2939, 0.004, 0.0652], ["S", 0.9593, 0.6694, 0.0056], ["S", 0.9607, 0.67, 0.1252], ["Mo", 0.1278, 0.1707, 0.0656], ["S", 0.7941, 0.8356, 0.0055], ["S", 0.7945, 0.838, 0.1247], ["Mo", 0.294, 0.5036, 0.0658], ["S", 0.9623, 0.1711, 0.0054], ["S", 0.9603, 0.1697, 0.1248], ["Mo", 0.4616, 0.837, 0.0649], ["S", 0.1275, 0.5025, 0.0056], ["S", 0.1264, 0.5031, 0.1251], ["Mo", 0.4606, 0.3366, 0.0658], ["S", 0.1272, 0.0039, 0.0059], ["S", 0.1274, 0.0035, 0.1251], ["Mo", 0.6277, 0.6707, 0.0658], ["S", 0.2945, 0.3373, 0.0064], ["S", 0.2939, 0.337, 0.1255], ["Mo", 0.7951, 0.0036, 0.0644], ["S", 0.4609, 0.6695, 0.0059], ["S", 0.461, 0.6714, 0.1253], ["Mo", 0.6276, 0.1697, 0.0654], ["S", 0.2937, 0.8367, 0.0055], ["S", 0.2915, 0.8348, 0.123], ["Mo", 0.7942, 0.5036, 0.0658], ["S", 0.4608, 0.17, 0.0063], ["S", 0.4609, 0.1693, 0.1252], ["Mo", 0.9606, 0.8364, 0.0655], ["S", 0.6275, 0.5039, 0.0068], ["S", 0.6276, 0.5038, 0.1255], ["Mo", 0.9609, 0.3366, 0.0653], ["S", 0.6277, 0.0038, 0.0051], ["S", 0.6303, 0.0037, 0.1239], ["O", 0.4544, 0.3302, 0.7998], ["O", 0.0953, 0.543, 0.3626], ["O", 0.1674, 0.249, 0.5357], ["Ti", 0.4649, 0.8173, 0.2669], ["O", 0.3109, 0.9025, 0.7825], ["Ti", 0.7077, 0.0832, 0.6209], ["O", 0.9694, 0.6279, 0.5369], ["O", 0.8752, 0.6009, 0.3678], ["Ti", 0.0159, 0.389, 0.4096], ["Ti", 0.0768, 0.8675, 0.5669], ["Ti", 0.594, 0.2981, 0.765], ["O", 0.0746, 0.8208, 0.4295], ["O", 0.6887, 0.0993, 0.2961], ["O", 0.1398, 0.7028, 0.7074], ["Al", 0.9157, 0.7822, 0.4628], ["Ti", 0.5163, 0.7673, 0.6669], ["O", 0.7008, 0.9181, 0.6542], ["O", 0.5753, 0.8988, 0.8259], ["Al", 0.6325, 0.7958, 0.7992], ["O", 0.9291, 0.2647, 0.3587], ["O", 0.454, 0.2366, 0.5769], ["O", 0.7911, 0.9815, 0.3517], ["O", 0.7861, 0.3347, 0.2679], ["Ti", 0.1344, 0.6263, 0.5122], ["Ti", 0.8956, 0.2327, 0.2887], ["Ti", 0.6963, 0.5038, 0.3878], ["Ti", 0.6167, 0.2325, 0.307], ["O", 0.4799, 0.5863, 0.6806], ["Ti", 0.1242, 0.3195, 0.6926], ["O", 0.5315, 0.7099, 0.4771], ["O", 0.853, 0.3056, 0.4568], ["O", 0.3762, 0.7927, 0.637], ["O", 0.2228, 0.8279, 0.5537], ["Al", 0.9163, 0.9525, 0.3812], ["Ti", 0.8757, 0.799, 0.7758], ["O", 0.2355, 0.1026, 0.7502], ["O", 0.5515, 0.4061, 0.7139], ["O", 0.8924, 0.8162, 0.2394], ["Ti", 0.1143, 0.5799, 0.2897], ["O", 0.4639, 0.9353, 0.2172], ["Ti", 0.4483, 0.8448, 0.4559], ["O", 0.31, 0.0671, 0.3625], ["Al", 0.5241, 0.5447, 0.6198], ["Al", 0.7227, 0.4946, 0.6883], ["O", 0.8901, 0.5207, 0.6533], ["O", 0.8098, 0.8349, 0.4291], ["Al", 0.4885, 0.982, 0.8073], ["O", 0.1283, 0.3835, 0.6253], ["O", 0.5303, 0.8154, 0.3934], ["O", 0.4771, 0.8322, 0.7246], ["O", 0.7929, 0.152, 0.6871], ["O", 0.2918, 0.9762, 0.6754], ["O", 0.9362, 0.1138, 0.4727], ["O", 0.778, 0.899, 0.7523], ["O", 0.2942, 0.6651, 0.2626], ["O", 0.1477, 0.7857, 0.3333], ["Al", 0.0539, 0.6754, 0.3885], ["Al", 0.6158, 0.2439, 0.5728], ["O", 0.0795, 0.064, 0.4083], ["O", 0.0367, 0.8659, 0.8088], ["O", 0.7513, 0.3694, 0.7242], ["O", 0.2729, 0.2468, 0.6571], ["Ti", 0.2281, 0.0155, 0.4218], ["O", 0.7543, 0.7483, 0.8253], ["O", 0.0134, 0.3825, 0.7107], ["O", 0.5061, 0.6228, 0.7825], ["Al", 0.2115, 0.9849, 0.7994], ["O", 0.4811, 0.8695, 0.529], ["O", 0.5989, 0.5916, 0.3856], ["O", 0.2717, 0.0992, 0.8545], ["O", 0.6165, 0.3792, 0.3336], ["O", 0.7929, 0.6022, 0.4625], ["Al", 0.3016, 0.9558, 0.3128], ["Ti", 0.8263, 0.904, 0.2761], ["O", 0.4388, 0.9061, 0.3223], ["Ti", 0.8224, 0.4615, 0.485], ["O", 0.4448, 0.1196, 0.273], ["O", 0.5601, 0.7062, 0.5935], ["O", 0.6123, 0.1571, 0.3739], ["O", 0.9174, 0.0939, 0.2599], ["Ti", 0.994, 0.72, 0.6851], ["O", 0.5469, 0.1218, 0.763], ["Ti", 0.6335, 0.9978, 0.3592], ["O", 0.8315, 0.6445, 0.7279], ["Al", 0.3904, 0.8926, 0.5814], ["O", 0.9526, 0.7496, 0.6161], ["O", 0.6557, 0.0322, 0.4429], ["O", 0.6349, 0.178, 0.5123], ["O", 0.2797, 0.1582, 0.4669], ["O", 0.2695, 0.7167, 0.4576], ["O", 0.018, 0.1198, 0.6943], ["O", 0.7996, 0.0957, 0.5624], ["O", 0.6574, 0.3374, 0.8357], ["O", 0.9402, 0.872, 0.3277], ["O", 0.4604, 0.326, 0.9134], ["O", 0.7476, 0.2734, 0.6209], ["Al", 0.4767, 0.7063, 0.5387], ["O", 0.0486, 0.4395, 0.5287], ["Ti", 0.2954, 0.2315, 0.5879], ["Ti", 0.1874, 0.4184, 0.563], ["O", 0.6794, 0.5364, 0.6264], ["O", 0.1806, 0.9276, 0.26], ["Ti", 0.1786, 0.0649, 0.6875], ["O", 0.2532, 0.3891, 0.7432], ["O", 0.0107, 0.556, 0.4483], ["O", 0.4875, 0.0836, 0.8628], ["O", 0.0132, 0.8862, 0.7049], ["O", 0.9859, 0.8894, 0.5156], ["O", 0.2912, 0.6123, 0.546], ["O", 0.9891, 0.6217, 0.2634], ["Ti", 0.1303, 0.1983, 0.4643], ["O", 0.7368, 0.424, 0.549], ["O", 0.1599, 0.0328, 0.5993], ["Ti", 0.4379, 0.4609, 0.7522], ["Al", 0.462, 0.2442, 0.8583], ["Al", 0.8548, 0.3397, 0.6798], ["O", 0.5326, 0.0547, 0.6015], ["O", 0.6487, 0.3573, 0.4402], ["Ti", 0.3164, 0.8496, 0.709], ["Ti", 0.5771, 0.1618, 0.4456], ["O", 0.4017, 0.9969, 0.4464], ["O", 0.6279, 0.8144, 0.2716], ["Al", 0.0082, 0.7886, 0.2835], ["Al", 0.8428, 0.5658, 0.5922], ["Al", 0.622, 0.7331, 0.4203], ["O", 0.0472, 0.3995, 0.2697], ["Ti", 0.7958, 0.1341, 0.4941], ["O", 0.1538, 0.3583, 0.4337], ["O", 0.3773, 0.4348, 0.5818], ["Al", 0.8334, 0.0201, 0.7023], ["H", 0.3864, 0.894, 0.1928], ["H", 0.4621, 0.0702, 0.2444], ["H", 0.1919, 0.9966, 0.2351], ["H", 0.8393, 0.4375, 0.2635], ["H", 0.2057, 0.1272, 0.8656], ["H", 0.7169, 0.3036, 0.8488], ["H", 0.4578, 0.0339, 0.8948], ["H", 0.5304, 0.4233, 0.9165]]}, "definitions": "The barrier for holes is the channel's valence edge less the insulator's, and that for electrons is the insulator's conduction edge less the channel's. By our own rule, the glass's valence edge passes over one filled level for every 20 anions, which in oxides usually puts it 0.2 to 0.7 eV under the highest, and with nitrogen can put it further. Its conduction edge passes over up to as many empty levels that are spread over fewer than ten atoms.", "run_times": ["r²SCAN and HSE06 on the channel in our DFT code, 2 runs (3 to 12 atoms): 8 to 30 s each on 16 vCPUs (AMD EPYC, Intel Xeon).", "melt, quench and vibrations of the glass with PET-MAD, 6 runs (112 atoms): 2,667 to 2,996 s each on 4 vCPUs (AMD EPYC).", "r²SCAN relaxation of the glass in our DFT code, 6 runs (112 atoms): 187 to 575 s each on 16 vCPUs (AMD EPYC, Intel Xeon).", "levels of the glass in our DFT code, once with HSE06 and twice with dielectric-dependent PBE0, 6 runs (112 atoms): 313 to 1,207 s each on 16 vCPUs (AMD EPYC, Intel Xeon).", "melt and quench of the film with PET-MAD, 16 runs (138 atoms): 1,746 to 2,521 s each on 4 vCPUs (AMD EPYC).", "relaxation of the sheet on the film with PET-MAD and D3, 16 runs (174 atoms): 382 to 803 s each on 4 vCPUs (AMD EPYC).", "r²SCAN+rVV10 relaxation of the stack in our DFT code, 16 runs (174 atoms): 87 to 188 s each on 16 vCPUs (AMD EPYC, Intel Xeon)."]}